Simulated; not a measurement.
{"formula": "K3Bi", "space_group": "P6_3/mmc", "property": "vacancy", "of": {"defect": "Bi vacancy", "charge": 0}, "method": {"name": "r²SCAN+rVV10 supercell, relaxed in a fixed cell", "program": "dft", "known_error": "In 25 pure metals the vacancy's energy was 0.3 eV from the measured one on average and up to 1.1 eV off, and five vacancies other than O's in compounds with a gap were 0.2 to 1.1 eV too low; no alloy or metallic compound was checked, and of magnetic compounds only two oxides, whose O vacancies were 0.3 and 0.9 eV too high."}, "notes": ["It is in a supercell of 64 atoms that repeats every 12.3 Å.", "In the compound the chemical potential of Bi is at most its element's, and wherever it is lower, the vacancy costs less by as much.", "This functional tends to spread electrons that may really be localised, with a distortion and a deep level, and no starting structure was made to localise a single one.", "Only the neutral defect was calculated, though in a crystal with a gap a charged one may cost less.", "The values leave out spin–orbit coupling.", "The remaining notes are on the crystal's structure and ground state.", "The ground state's two gaps alone don't show whether spin–orbit coupling has inverted the bands.", "Without spin–orbit coupling, the gap in r²SCAN+rVV10 of a compound of Pb, Bi or Po can be far wider than the real one, as it is in PbTe and Bi₂Te₃.", "With spin–orbit coupling a gap in r²SCAN+rVV10 is usually too narrow, unless the bands are inverted, so it needn't be nearer the real one than the gap without."], "caution": "Some of these results are doubtful; see the notes after them.", "values": {"formation_energy_with_its_atom_put_in_its_element_eV": 1.99, "the_same_with_no_atom_moved_eV": 2.64, "element_as": "rhombohedral Bi (space group R-3m)", "change_of_net_moment_muB": null}, "structure": {"cell": {"a": 6.127, "c": 10.858}, "sites": [["K", "2b", 0, 0, 0.25], ["K", "4f", "1/3", "2/3", 0.5827], ["Bi", "2c", "1/3", "2/3", 0.25]], "relaxed_in": "r²SCAN+rVV10", "starting_structure": "a measured one from the Crystallography Open Database"}, "ground_state": {"method": "r²SCAN+rVV10", "program": "dft", "energy_above_hull_meV_per_atom": 0, "magnetic_order": "none"}, "notes_on_the_results": {"notes": ["The energy with no atom moved is rough, since it adds the gain by relaxing as found on the relaxation's coarser k-points.", "Relaxing moves the nearest atoms: 11 K by between 0.11 Å inwards and 0.32 Å outwards.", "It has no moment in this cell, where both spins share an odd number of electrons equally, though a lone vacancy would have at least one unpaired. The crystal's gap in r²SCAN+rVV10 is 0.44 eV, and the vacancy leaves 3.0 electrons in the conduction band or near it. Electrons or holes crowd the band of so small a cell, and an estimate of that, 0.83 eV, has been taken off the energy. Even so, the vacancy's energy can lie 0.5 eV from a lone one's.", "The final run's finer k-points raised the vacancy's energy by 0.14 eV, which is included. A learned potential (PET-OMat) gave DFT its first guess. It also pushed the atoms around this vacancy to look for other minima, and the lowest that it reached in that way led DFT to the same energy as another starting structure. From the undistorted crystal, DFT reached the same energy."]}, "run_times": {"this_property": ["The learned potential PET-OMat, relaxations of a supercell with a vacancy (63 atoms, 1 defect position): 51 s on 16 vCPUs (AMD EPYC).", "r²SCAN+rVV10 relaxation in a fixed cell, 7 runs (2×2×2 k-mesh): from 34 s (64 atoms, 4 steps) to 73 s (63 atoms, 7 steps) on 16 vCPUs (AMD EPYC), summing to 6.3 min.", "r²SCAN+rVV10 single point, 9 runs (63 atoms, spin-polarised): from 50 s (2×2×2 k-mesh) to 2.6 min (18 k-points) on 16 vCPUs (AMD EPYC), summing to 11 min.", "r²SCAN+rVV10 single point, 2 runs (8 atoms): 8 s (4×4×4 k-mesh) and 10 s (144 k-points) on 4 vCPUs (AMD EPYC).", "Together these used 5.0 vCPU-hours.", "Its runs, timed or not, include those on the perfect crystal, but not any shared ones behind its element's energy."]}}